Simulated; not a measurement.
{"formula": "Ba5GaSi2", "space_group": "I4/mcm", "property": "relaxed structure and formation energy", "method": {"name": "r²SCAN", "program": "dft", "known_error": "On alloys and other crystals with few anions or none in our tests, it missed measured formation enthalpies by 0.05 eV per atom and volumes by 1.5% on average. Its competing phases and elements may have used any of our builds. Put on one zero, their energies agreed within 0.13 meV per atom in nine of ten, but about one magnetic run in fifty ended in another state."}, "notes": ["A learned potential took the relaxation's first steps, and DFT finished it. No distortion of lower symmetry was looked for, except any that an order of spins or orbitals brings, so the crystal may be unstable against one.", "The hull is built from a list of measured and predicted phases of these elements, in the same method. Most of those were relaxed by a learned potential and then loosely by DFT, which in a few left the potential's cell as it was.", "The states at the Fermi level are averaged over about 0.1 eV.", "A label such as Ba1 counts that element's sites, in the structure's order.", "The formation energy is relative to bcc Ba, α-Ga and diamond Si.", "Our list of phases has no other structure of this formula, so none was compared.", "r²SCAN can give a metal moments that are too large, or that the real one lacks, and can choose the wrong order."], "caution": "Some of these results are doubtful; see the notes after them.", "structure": {"cell": {"a": 8.562, "c": 17.149}, "sites": [["Ba", "4c", 0, 0, 0], ["Ba", "16l", 0.1787, 0.6787, 0.1376], ["Ga", "4a", 0, 0, 0.25], ["Si", "8h", 0.399, 0.899, 0]], "relaxed_in": "r²SCAN", "before_relaxation": {"source": "a guess, made by putting other elements into a known structure and scaling its cell", "space_group": "I4/mcm", "cell": {"a": 8.515, "c": 17.363}, "sites": [["Ba", "4c", 0, 0, 0], ["Ba", "16l", 0.1772, 0.6772, 0.1361], ["Ga", "4a", 0, 0, 0.25], ["Si", "8h", 0.3993, 0.8993, 0]]}}, "values": {"formation_energy_eV_per_atom": -0.421, "energy_above_hull_meV_per_atom": 37, "cohesive_energy_eV_per_atom": 3.22, "band_gap_eV": 0.0, "states_at_fermi_level_per_eV_per_atom": 0.49, "unenhanced_sommerfeld_coefficient_mJ_per_K2_per_mol_of_atoms": 1.14, "density_g_per_cm3": 4.29, "volume_Å3_per_atom": 39.28, "magnetic_order": "ferromagnetic", "kind_of_order_is_decided_in_this_method": false, "net_moment_μB_per_formula_unit": 0.74, "dimensions_of_bonding": 3, "is_polar": false, "nearest_neighbours_Å": {"Si–Si": 2.45, "Ba–Si": 3.43, "Ba–Ga": 3.69}, "neighbours": {"Ba1": "4 Si at 3.52 Å and 8 Ba at 3.93 Å", "Ba2": "3 Si (2 at 3.43 and 1 at 3.56 Å), 2 Ga at 3.69 Å and 8 Ba at 3.93 to 4.45 Å", "Ga": "8 Ba at 3.69 Å", "Si": "1 Si at 2.45 Å and 8 Ba (4 at 3.43, 2 at 3.52 and 2 at 3.56 Å)"}, "lowest_mixture_of_other_formulas": [{"formula": "Ba2Si", "space_group": "Pnma", "share_of_atoms": 0.75, "formation_energy_eV_per_atom": -0.448, "structure_is_from": "the Materials Project"}, {"formula": "Ba8Ga7", "space_group": "P2_13", "share_of_atoms": 0.144, "formation_energy_eV_per_atom": -0.468, "structure_is_from": "the Materials Project"}, {"formula": "Ba5Ga6", "space_group": "P6_3/mcm", "share_of_atoms": 0.106, "formation_energy_eV_per_atom": -0.515, "structure_is_from": "the Materials Project"}], "energy_above_that_mixture_meV_per_atom": 37}, "notes_on_the_results": {"notes": ["The magnetic order is undecided, since the lowest states are too close to rank with confidence."]}, "run_times": {"relaxation_and_ground_state": ["The learned potential PET-MAD, first guess at the structure, which DFT may not use (16 atoms): 13 s on 4 vCPUs (AMD EPYC).", "r²SCAN single point, 2 runs (16 atoms): 15 s (75 k-points, light settings) and 23 s (16 k-points, spin-polarised) on 4 vCPUs (AMD EPYC).", "r²SCAN single point, 9 runs (spin-polarised, light settings): from 9 s (16 atoms, 64 k-points) to 54 s (64 atoms, 16 k-points) on 16 vCPUs, summing to 3.4 min.", "r²SCAN relaxation, 4 runs (spin-polarised): from 24 s (16 atoms, 75 k-points, 5 steps) to 56 s (32 atoms, 64 k-points, 3 steps) on 16 vCPUs, summing to 2.2 min.", "r²SCAN single point (16 atoms, 75 k-points, spin-polarised, light settings): 38 s on 16 vCPUs (AMD EPYC).", "r²SCAN single point with band energies (16 atoms, 128 k-points, bands at 61 k-points, spin-polarised): 38 s on 16 vCPUs (AMD EPYC).", "Together these used 1.9 vCPU-hours."]}}